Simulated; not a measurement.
{"formula": "Sr5Ta5O17", "space_group": "Pnnm", "property": "surface energy and work function", "of": {"face": "(1 1 0)", "terminations": ["O, with O at 0.60 Å, O (out of SrO) at 1.03 Å, O at 1.43 Å, Ta2O2 at 1.61 Å and 2 Sr at 2.09 Å beneath it as cut", "O, with O at 0.17 Å, O at 0.71 Å, Sr (out of SrO) at 0.95 Å, O at 1.05 Å, Sr at 1.16 Å, TaO at 1.58 Å, TaO2 at 1.68 Å and SrO at 2.07 Å beneath it as cut"]}, "method": {"name": "r²SCAN on a slab", "program": "dft", "known_error": "In our r²SCAN tests, work functions were 0.2 eV too low on average and up to 0.7 (37 faces of 16 crystals), and five elements' mean surface energies within 21% of measurement; compounds' are untested."}, "notes": ["The surface stress is rough: in our test on one face of a metal, it went from 0.8 to 1.9 N/m with the mesh and the thickness.", "The cut isn't flat, but goes round some atoms.", "The slab's two sides differ, so its energy and stress are their means, and any pair of numbers is in the order of the terminations.", "The slab is bare and stoichiometric. A learned potential (PET-OMat) chose its cut and starting positions, from which r²SCAN relaxed it, with its middle held. A reconstruction may have been missed, and no other thickness was tried.", "The values leave out spin–orbit coupling."], "caution": "Some of these results are doubtful; see the notes after them.", "structure": {"cell": {"a": 5.676, "b": 32.953, "c": 3.99}, "sites": [["Sr", "2a", 0, 0, 0], ["Sr", "4g", 0.0194, 0.2194, 0], ["Sr", "4g", 0.4913, 0.0901, 0], ["Ta", "2c", 0, 0.5, 0], ["Ta", "4g", 0.0073, 0.3245, 0], ["Ta", "4g", 0.5013, 0.5887, 0], ["O", "2d", 0, 0.5, 0.5], ["O", "4g", -0.003, 0.0835, 0], ["O", "4g", 0.2221, 0.716, 0], ["O", "4g", 0.2208, 0.3779, 0], ["O", "4g", 0.2363, 0.5451, 0], ["O", "4g", 0.2545, 0.6277, 0], ["O", "4g", 0.2576, 0.2883, 0], ["O", "4g", 0.2725, 0.4612, 0], ["O", "4g", 0.5001, 0.8321, 0]], "relaxed_in": "r²SCAN", "starting_structure": "a guess, made by putting other elements into another crystal's structure, and relaxing or resizing it with learned potentials", "slab": {"atoms": 108, "thickness_A": 11.2, "surface_cell": {"a": 3.99, "b": 33.44, "gamma": 90.0}}}, "values": {"mean_surface_energy_J_per_m2": 1.46, "work_function_eV": [3.01, 3.5], "mean_tensile_surface_stress_averaged_over_directions_N_per_m": 1.2, "outer_atoms_move_out_from_slab_middle_A": [{"O": -0.35}, {"O": 0.1}]}, "ground_state": {"method": "r²SCAN", "program": "dft", "energy_above_hull_meV_per_atom": 8, "magnetic_order": "none"}, "notes_on_the_results": {"notes": ["Relaxing moves O atoms by up to 2.5 Å, so the values are of a face that has rearranged, and may no longer end as it was cut.", "The cut breaks 19.5 Sr–O (2.48 to 3.06 Å) and 6.0 Ta–O (1.92 to 2.17 Å) bonds per nm², besides 1.5 Sr–O (3.21 Å) contacts, for the two new faces together.", "Another cut of this face gives 1.46 J/m², as the mean of its two sides.", "The remaining notes are on the crystal's structure and ground state.", "The ground state's Fermi level lies about 0.4 eV above a gap of about 3.3 eV, with 2 electrons between them for every 54 atoms. A functional without exact exchange, or a high symmetry, can spread out a carrier that the real crystal traps."]}, "run_times": {"this_property": ["The learned potential PET-OMat, first guess at the structure, which DFT may not use (54 atoms): 16 s on 4 vCPUs (AMD EPYC).", "The learned potential PET-OMat, screening and relaxations of candidate slabs, 4 runs: from 3.1 min (at most 112 atoms, 1 face) to 12 min (at most 200 atoms, 5 faces) on 16 vCPUs (AMD EPYC), summing to 25 min.", "r²SCAN relaxation in a fixed cell, 4 runs (cell with vacuum): from 3.1 min (54 atoms, 70 k-points, 9 steps) to 24 min (108 atoms, 20 k-points, 8 steps) on 16 vCPUs (Intel Xeon), summing to 62 min.", "r²SCAN single point, 7 runs: from 72 s (54 atoms, 280 k-points) to 11 min (108 atoms, 28 k-points, cell with vacuum) on 16 vCPUs, summing to 36 min.", "Together these used 33 vCPU-hours.", "These runs were for 4 cuts of its faces together."]}}